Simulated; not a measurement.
{"series": "Guests put into the same voids of amorphous Ta₇₅Si₂₅, in which only the guest changes", "guest": "Y", "host": "amorphous Ta₇₅Si₂₅", "what": "One extra Y atom, put in turn into each cell's roomiest void and the roomiest that lies 4.5 Å or more from that, and the lowest way that was found out of the place in which it comes to rest. That can be the site of a host atom, which it has pushed away. These are single hops, often uphill or with neighbours moving too, and not a path across the film.", "method": "Plane-wave PAW DFT in our DFT code, in neutral cells at the host's own lattice, with a Gaussian smearing of 0.1 eV and no vibrational terms. r²SCAN relaxed the atoms to about 0.025 eV/Å, and ran climbing-image elastic bands to 0.06, at the one k-point (¼, ¼, ¼) and without the program's default test that a top has only one unstable direction. Its energies are single points with a search for lower electronic states, on a shifted 2×2×2 mesh, with a smooth cutoff centred on 510 eV, and are extrapolated to no smearing. PBEsol and RPBE have the same structures, scaled to the host's volume in that functional, with no relaxation or search of their own, so a very low barrier can come out negative. They start from r²SCAN's state, or for a foreign guest from V to Ni afresh, with a moment on it.", "search": "The learned potential PET-MAD-S 1.6 let the guest fall, up to six times, to any lower state that it found within 2 Å or behind a barrier under 0.3 eV. It then pulled it in up to 16 directions until it rested in a well 2 Å or more away, and relaxed up to six of those paths. r²SCAN ran up to four of the lowest. From r²SCAN's start, another learned potential then made bands to up to 32 points around the guest, and r²SCAN ran up to three of the lowest. Where r²SCAN met a lower start, both searches proposed again from there, for up to six rounds in all. r²SCAN's lowest band from the last start that moves the guest 1.8 Å or more is given, with any that ends in a well preferred.", "definitions": "The solution energy is the cell's with the guest, less the host's and that of an atom of the guest's element. Where the host relaxed to a lower state once the guest was taken out, that state is the reference (host_settled_by_eV). The barrier is the path's top over its start, and the top over the element is the sum of those two. Any settling of the glass along the path counts in its top and end. An element's reference is its crystal, relaxed in each functional: hexagonal close-packed Y (μB an atom: 0.7 in r²SCAN, though the real metal is no magnet). A rate is (kT/h) exp(−barrier/kT), with that prefactor assumed, for a guest that is already at the start. It ignores the hop back, and so is no rate of diffusion. Neighbours lie within 0.45 Å of the sum of the two covalent radii. Charges and volumes are Bader's, and are null where the program warned of unstable basins at or beside the guest, and for Be, whose charges proved erratic. Moments are Hirshfeld's, and in a host that is otherwise no magnet a small one on the cell alone may be an artefact. atoms_near lists those within 3.6 Å of the guest, by their x, y and z from it in Å. band is at the one k-point, and gives each image's distance of the guest from its start in Å, and its energy in eV. Of the other bands, an unfinished one was usually stopped as too high, so its top is no saddle, and one to no well ends under 0.05 eV below its top. band's_warnings are the program's own codes. estimated_change_at_a_relaxed_volume_eV comes from the pressures and the bulk modulus, and isn't included in any value.", "lab_check": "This missed its check. It rests on three loose measurements of Cu's activation energy, with a mark of 25% on average. The last probably includes the energy of solution, and our mean top over the element is 58% under it. We found no value that we could use for amorphous Ta–N, Ta–Si–N, Ti–Si–N, W–N or a carbide. In 32 scored cases in metallic glasses the same barrier was on average 53% off, and too low in all. So these single hops' barriers and rates shouldn't be taken for those of long-range diffusion. No solution energy was checked.", "known_errors": "Sites differ, so in nitrides and carbides a case's mean solution energy has a standard error of about 0.24 eV (34% of its typical size), and its mean barrier one of 0.23 eV (18%). In other hosts those are 0.16 eV (26%) and 0.18 eV (16%). A missed path leaves a barrier too high, and a missed site leaves a solution energy too high and usually its barrier too low. A settling of the glass that no run exposed counts as binding, and leaves a solution energy too low. The later rounds of the search lowered the first round's top by over 0.1 eV in 161 of 791 voids. In 5% of hops the motion across the top is chiefly the host's, so the barrier of the guest's own step may differ. In 15 cases, a search twice as hard from another seed moved 90 solution energies by a mean of 0.24 eV (31% of their mean size): 22 down and 14 up by over 0.1 eV, and at worst by 2.0. It moved 88 barriers by a mean of 0.29 eV (22% of their mean size): 22 down and 24 up by over 0.1 eV, and at worst by 2.5. It moved those 15 cases' mean barriers by a mean of 0.16 eV (12% of their mean size). Going from the one k-point to the mesh moved 1309 barriers of voids and vacancies by a mean of 0.05 eV (5% of their mean size), and a 3×3×3 mesh then moved 16 voids' barriers by a mean of 0.02 eV (1% of their mean size). VASP's r²SCAN, on the same structures, differed from 23 barriers by a mean of 0.005 eV (0.5% of their mean size). The test of a top's order left 13 voids' barriers unchanged, 12 of them in metallic glasses. Three more, in trial cells of nitrides, gave no comparison, as the repeat found a lower start. No larger cell was tried.", "the_host": {"cells": "3 periodic cells with no surface, chosen from four or five for a low energy and no strong Bragg peak, though so small a cell can be partly ordered or demixed. Learned potentials quenched them from the melt (NEP89, under 1 GPa, at about 4 and 60 K/ps). The learned PET-MAD-S 1.6 annealed each briefly and kept whichever of 770 or more local disturbances, swaps of unlike atoms among them, lowered it, and r²SCAN relaxed it to about zero stress. Such a glass can still settle further, and a deposited film can be more porous, less pure or crystalline.", "atoms_in_a_cell": {"Si": 25, "Ta": 75}, "in_r²SCAN_without_spin": {"density_g_cm3": 13.92, "one_cell's_rough_bulk_modulus_GPa": 210, "states_at_the_Fermi_level_per_eV_and_atom": 0.59, "mean_Bader_charges_e": {"Si": -1.31, "Ta": 0.44}}}, "over_the_voids": {"solution_energy_eV": {"count": 6, "mean": {"r²SCAN": 3.08, "PBEsol": 2.79, "RPBE": 2.82}, "r²SCAN's_range": [2.71, 3.6], "r²SCAN's_standard_error": 0.15, "methods'_agreement_beyond_0.05_eV": {"on_each_member's_sign": {"agree": 6, "disagree": 0}, "on_each_pair's_order": {"agree": 12, "disagree": 1, "too_close_to_tell": 2}}}, "barrier_eV": {"count": 6, "mean": {"r²SCAN": 2.14, "PBEsol": 2.01, "RPBE": 2.01}, "r²SCAN's_range": [1.01, 5.48], "r²SCAN's_standard_error": 0.68, "methods'_agreement_beyond_0.05_eV": {"on_each_member's_sign": {"agree": 6, "disagree": 0}, "on_each_pair's_order": {"agree": 14, "disagree": 1}}}, "top_over_the_element_eV": {"count": 6, "mean": {"r²SCAN": 5.23, "PBEsol": 4.8, "RPBE": 4.82}, "r²SCAN's_range": [4.08, 8.19], "r²SCAN's_standard_error": 0.61, "methods'_agreement_beyond_0.05_eV": {"on_each_member's_sign": {"agree": 6, "disagree": 0}, "on_each_pair's_order": {"agree": 13, "disagree": 1, "too_close_to_tell": 1}}}}, "voids": [{"cell": 1, "solution_energy_eV": {"r²SCAN": 3.6, "PBEsol": 3.29, "RPBE": 3.41}, "barrier_eV": {"r²SCAN": 1.01, "PBEsol": 0.84, "RPBE": 0.9}, "top_over_the_element_eV": {"r²SCAN": 4.62, "PBEsol": 4.14, "RPBE": 4.31}, "end_over_start_eV": {"r²SCAN": -1.0, "PBEsol": -0.92, "RPBE": -1.04}, "log10_of_the_hop's_rate_per_s": {"100 °C": {"r²SCAN": -0.8, "PBEsol": 1.5, "RPBE": 0.7, "spread": 2.3}, "400 °C": {"r²SCAN": 5.6, "PBEsol": 6.8, "RPBE": 6.4, "spread": 1.2}}, "in_r²SCAN": {"start's_distance_from_the_void_Å": 1.6, "at_the_start": {"neighbours": {"Si": {"count": 3, "shortest_Å": 2.64, "mean_Å": 2.88}, "Ta": {"count": 12, "shortest_Å": 2.61, "mean_Å": 3.22}}, "charge_e": 0.98, "volume_Å³": 14.2, "moment_μB": 0.0, "atoms_near": "Ta -0.24 2.53 0.57; Si -0.60 1.36 -2.18; Ta 2.11 -1.24 1.08; Ta 0.02 -2.59 -1.02; Ta -1.06 -1.97 1.72; Si 2.38 1.49 0.77; Ta -2.85 0.95 -0.46; Si -2.36 -1.88 -0.62; Ta 1.20 -0.50 -2.82; Ta 1.04 1.31 2.88; Ta -1.84 0.89 2.70; Ta 1.81 2.43 -1.63; Ta -1.64 -0.87 -3.02"}, "host_atoms_displaced_over_1_Å_at_the_start": {"Ta": 1}, "rise_in_the_cell's_pressure_on_insertion_GPa": 3.26, "estimated_change_at_a_relaxed_volume_eV": {"solution_energy": -0.27, "barrier": -0.03}, "at_the_top": {"neighbours": {"Si": {"count": 2, "shortest_Å": 2.88, "mean_Å": 3.02}, "Ta": {"count": 10, "shortest_Å": 2.62, "mean_Å": 3.01}}, "charge_e": 0.96, "volume_Å³": 14.6, "moment_μB": 0.0, "atoms_near": "Ta -0.72 1.56 1.97; Ta 0.12 -2.60 0.25; Ta 0.97 2.58 -0.47; Si -1.46 -1.56 -1.93; Ta -1.92 1.19 -1.80; Ta 2.83 -0.71 -0.24; Ta 0.99 -1.81 -2.23; Si 0.63 1.20 -2.85; Ta -3.11 -0.88 -0.06; Ta 0.96 -0.64 3.05; Ta -1.69 -1.18 2.52; Ta 2.25 1.71 1.93"}, "moving_most_across_the_top": "Ta, 2.6 Å from the guest", "at_the_end": {"neighbours": {"Si": {"count": 2, "shortest_Å": 2.93, "mean_Å": 3.07}, "Ta": {"count": 13, "shortest_Å": 2.83, "mean_Å": 3.28}}, "charge_e": 1.27, "volume_Å³": 14.7, "moment_μB": 0.0}, "jump_Å": 2.11, "neighbours_left_behind": 7, "other_atoms_that_moved_over_1_Å": ["Ta 2.0", "Ta 1.6", "Si 1.3", "Si 1.2", "Ta 1.1"], "band": [[0.0, 0.0], [0.0, -0.04], [0.2, 0.02], [0.8, 0.54], [1.4, 0.83], [1.6, 1.06], [1.8, 0.8], [2.0, 0.46], [2.1, 0.14], [2.1, -0.64], [2.1, -1.0]], "band's_warnings": ["neb_end_point"], "other_bands'_tops_eV": ["1.10", "1.63", "1.72", "1.44 (unfinished)", "1.81 (unfinished)"], "moved_with_spin": false, "rise_in_the_cell's_pressure_from_start_to_top_GPa": 0.18}}, {"cell": 1, "solution_energy_eV": {"r²SCAN": 2.74, "PBEsol": 2.5, "RPBE": 2.37}, "barrier_eV": {"r²SCAN": 1.94, "PBEsol": 1.76, "RPBE": 1.84}, "top_over_the_element_eV": {"r²SCAN": 4.68, "PBEsol": 4.26, "RPBE": 4.22}, "end_over_start_eV": {"r²SCAN": 1.36, "PBEsol": 1.22, "RPBE": 1.4}, "log10_of_the_hop's_rate_per_s": {"100 °C": {"r²SCAN": -13.3, "PBEsol": -10.8, "RPBE": -12.0, "spread": 2.5}, "400 °C": {"r²SCAN": -1.4, "PBEsol": 0.0, "RPBE": -0.7, "spread": 1.4}}, "in_r²SCAN": {"start's_distance_from_the_void_Å": 0.5, "at_the_start": {"neighbours": {"Si": {"count": 5, "shortest_Å": 2.7, "mean_Å": 2.85}, "Ta": {"count": 11, "shortest_Å": 2.83, "mean_Å": 3.31}}, "charge_e": 1.35, "volume_Å³": 13.7, "moment_μB": 0.0, "atoms_near": "Si 1.12 0.42 2.43; Si -2.60 -0.21 0.80; Si 0.06 -2.64 -0.94; Ta 0.31 2.63 1.00; Ta -0.58 -0.94 -2.67; Ta 2.34 -0.90 -1.44; Si 1.87 1.76 -1.48; Si -2.42 0.46 -1.81; Ta -1.14 -2.45 1.51; Ta -2.40 2.30 -0.03; Ta -1.48 0.06 3.01; Ta 2.99 1.35 0.84; Ta -0.59 2.41 -2.31"}, "host_atoms_displaced_over_1_Å_at_the_start": {"Ta": 1}, "rise_in_the_cell's_pressure_on_insertion_GPa": 3.9, "estimated_change_at_a_relaxed_volume_eV": {"solution_energy": -0.39, "barrier": 0.06}, "at_the_top": {"neighbours": {"Si": {"count": 3, "shortest_Å": 2.52, "mean_Å": 2.6}, "Ta": {"count": 10, "shortest_Å": 2.77, "mean_Å": 3.12}}, "charge_e": 1.09, "volume_Å³": 13.5, "moment_μB": 0.0, "atoms_near": "Si -0.14 -1.77 -1.80; Si 1.00 1.49 1.83; Si -2.45 1.15 -0.23; Ta -1.59 -2.12 0.79; Ta 1.92 0.51 -1.99; Ta 0.68 -0.90 2.73; Ta -0.18 2.94 -0.23; Ta 2.87 -0.54 0.81; Ta -1.67 1.16 2.25; Ta -0.91 0.48 -2.92; Ta 1.16 -3.14 0.07; Ta -2.87 -1.23 -1.49"}, "moving_most_across_the_top": "Ta, 2.8 Å from the guest", "at_the_end": {"neighbours": {"Si": {"count": 3, "shortest_Å": 2.6, "mean_Å": 2.69}, "Ta": {"count": 13, "shortest_Å": 2.77, "mean_Å": 3.33}}, "charge_e": 1.34, "volume_Å³": 13.7, "moment_μB": 0.0}, "jump_Å": 2.44, "neighbours_left_behind": 5, "other_atoms_that_moved_over_1_Å": ["Ta 2.0", "Ta 1.3", "Si 1.0"], "band": [[0.0, 0.0], [0.1, 0.25], [0.4, 0.54], [0.8, 0.78], [1.0, 1.11], [1.2, 1.62], [1.4, 1.98], [1.7, 1.91], [2.0, 1.7], [2.3, 1.42], [2.4, 1.36]], "moved_with_spin": false, "rise_in_the_cell's_pressure_from_start_to_top_GPa": -0.34}}, {"cell": 2, "took_the_site_of_a_host_atom": "Ta", "solution_energy_eV": {"r²SCAN": 2.71, "PBEsol": 2.39, "RPBE": 2.48}, "barrier_eV": {"r²SCAN": 5.48, "PBEsol": 5.3, "RPBE": 5.0}, "top_over_the_element_eV": {"r²SCAN": 8.19, "PBEsol": 7.69, "RPBE": 7.49}, "end_over_start_eV": {"r²SCAN": 3.93, "PBEsol": 3.85, "RPBE": 3.68}, "log10_of_the_hop's_rate_per_s": {"100 °C": {"r²SCAN": -61.2, "PBEsol": -58.7, "RPBE": -54.7, "spread": 6.5}, "400 °C": {"r²SCAN": -27.9, "PBEsol": -26.5, "RPBE": -24.3, "spread": 3.6}}, "in_r²SCAN": {"start's_distance_from_the_void_Å": 2.4, "at_the_start": {"neighbours": {"Si": {"count": 4, "shortest_Å": 2.68, "mean_Å": 2.8}, "Ta": {"count": 10, "shortest_Å": 2.96, "mean_Å": 3.26}}, "charge_e": 1.46, "volume_Å³": 14.0, "moment_μB": 0.0, "atoms_near": "Si -1.70 -1.11 1.74; Si -0.69 -0.77 -2.61; Si 1.43 0.69 2.36; Si 2.39 -1.61 -0.05; Ta 2.74 1.12 0.04; Ta -2.38 -1.73 -0.80; Ta -2.84 1.01 0.69; Ta 2.04 -0.35 -2.37; Ta 0.79 2.39 -1.92; Ta 0.47 2.98 1.09; Ta -0.93 1.12 3.03; Ta 0.82 -2.92 -1.70; Ta -2.53 1.16 -2.16; Ta -0.39 -3.40 1.09"}, "host_atoms_displaced_over_1_Å_at_the_start": {"Ta": 3}, "rise_in_the_cell's_pressure_on_insertion_GPa": 3.51, "estimated_change_at_a_relaxed_volume_eV": {"solution_energy": -0.32, "barrier": -0.45}, "at_the_top": {"neighbours": {"Si": {"count": 3, "shortest_Å": 2.73, "mean_Å": 2.92}, "Ta": {"count": 11, "shortest_Å": 2.93, "mean_Å": 3.37}}, "charge_e": 1.42, "volume_Å³": 15.9, "moment_μB": 0.0, "atoms_near": "Si -2.03 -0.07 -1.82; Si 1.38 -1.12 2.32; Ta 1.91 1.44 1.69; Ta 0.36 -2.88 0.51; Ta 0.10 3.00 0.16; Si 1.28 1.75 -2.22; Ta -0.01 -0.46 -3.16; Ta -3.00 -1.10 1.14; Ta 2.90 -1.77 0.31; Ta -1.18 2.25 -2.29; Ta -1.92 -2.57 -1.62"}, "moving_most_across_the_top": "the guest", "at_the_end": {"neighbours": {"Si": {"count": 4, "shortest_Å": 2.83, "mean_Å": 2.95}, "Ta": {"count": 11, "shortest_Å": 3.02, "mean_Å": 3.34}}, "charge_e": 1.41, "volume_Å³": 14.8, "moment_μB": 0.0}, "jump_Å": 3.22, "neighbours_left_behind": 8, "other_atoms_that_moved_over_1_Å": ["Ta 3.5", "Ta 1.2"], "band": [[0.0, 0.0], [0.1, 1.02], [0.1, 3.35], [0.2, 4.21], [0.4, 3.97], [1.3, 5.18], [2.1, 5.4], [2.6, 4.81], [3.1, 4.3], [3.3, 4.31], [3.2, 3.87]], "moved_with_spin": false, "rise_in_the_cell's_pressure_from_start_to_top_GPa": 1.97}}, {"cell": 2, "took_the_site_of_a_host_atom": "Ta", "solution_energy_eV": {"r²SCAN": 3.36, "PBEsol": 3.14, "RPBE": 3.04}, "barrier_eV": {"r²SCAN": 1.37, "PBEsol": 1.12, "RPBE": 1.35}, "top_over_the_element_eV": {"r²SCAN": 4.73, "PBEsol": 4.26, "RPBE": 4.39}, "end_over_start_eV": {"r²SCAN": 0.79, "PBEsol": 0.65, "RPBE": 0.84}, "log10_of_the_hop's_rate_per_s": {"100 °C": {"r²SCAN": -5.6, "PBEsol": -2.3, "RPBE": -5.4, "spread": 3.3}, "400 °C": {"r²SCAN": 2.9, "PBEsol": 4.7, "RPBE": 3.0, "spread": 1.8}}, "in_r²SCAN": {"start's_distance_from_the_void_Å": 2.3, "at_the_start": {"neighbours": {"Si": {"count": 3, "shortest_Å": 2.7, "mean_Å": 2.88}, "Ta": {"count": 12, "shortest_Å": 2.89, "mean_Å": 3.32}}, "charge_e": 1.38, "volume_Å³": 14.5, "moment_μB": 0.0, "atoms_near": "Si 1.38 -2.30 0.34; Si -1.98 0.78 1.80; Ta 0.76 1.70 2.21; Ta 0.88 -1.10 -2.58; Ta 0.39 2.61 -1.52; Ta -2.25 2.04 -0.54; Si 2.41 0.95 -1.78; Ta -1.15 -3.00 -0.15; Ta 2.51 -0.55 2.06; Ta -2.03 -1.16 -2.35; Ta -3.39 -0.65 0.13; Ta -1.81 -1.88 2.32; Ta -0.69 1.15 -3.32"}, "host_atoms_displaced_over_1_Å_at_the_start": {"Si": 1, "Ta": 1}, "rise_in_the_cell's_pressure_on_insertion_GPa": 3.9, "estimated_change_at_a_relaxed_volume_eV": {"solution_energy": -0.39, "barrier": 0.14}, "at_the_top": {"neighbours": {"Si": {"count": 3, "shortest_Å": 2.77, "mean_Å": 2.9}, "Ta": {"count": 11, "shortest_Å": 2.57, "mean_Å": 3.2}}, "charge_e": 1.05, "volume_Å³": 14.3, "moment_μB": 0.0, "atoms_near": "Ta 1.64 1.16 -1.60; Ta -1.04 -1.98 1.38; Si -2.10 0.62 1.69; Ta 1.74 2.02 1.14; Ta -2.70 -0.52 -0.97; Si 1.51 -0.72 2.40; Si 2.14 -1.75 -1.15; Ta -0.33 -2.79 -1.30; Ta -1.28 2.09 -1.92; Ta 3.32 -0.30 0.68; Ta -0.23 0.90 3.33"}, "moving_most_across_the_top": "Ta, 2.6 Å from the guest", "at_the_end": {"neighbours": {"Si": {"count": 4, "shortest_Å": 2.69, "mean_Å": 3.12}, "Ta": {"count": 9, "shortest_Å": 2.78, "mean_Å": 3.02}}, "charge_e": 1.08, "volume_Å³": 14.6, "moment_μB": 0.0}, "jump_Å": 2.69, "neighbours_left_behind": 9, "other_atoms_that_moved_over_1_Å": ["Ta 2.9", "Si 2.6", "Si 1.5"], "band": [[0.0, 0.0], [0.1, 0.11], [0.5, 0.69], [0.7, 0.73], [1.1, 0.67], [1.4, 0.98], [1.6, 1.48], [1.7, 1.0], [2.0, 0.92], [2.4, 0.96], [2.7, 0.74]], "other_bands'_tops_eV": ["1.88 (unfinished)"], "moved_with_spin": false, "rise_in_the_cell's_pressure_from_start_to_top_GPa": -0.78}}, {"cell": 3, "solution_energy_eV": {"r²SCAN": 3.28, "PBEsol": 2.9, "RPBE": 3.02}, "barrier_eV": {"r²SCAN": 1.78, "PBEsol": 1.71, "RPBE": 1.7}, "top_over_the_element_eV": {"r²SCAN": 5.06, "PBEsol": 4.61, "RPBE": 4.72}, "end_over_start_eV": {"r²SCAN": -0.06, "PBEsol": -0.05, "RPBE": -0.02}, "log10_of_the_hop's_rate_per_s": {"100 °C": {"r²SCAN": -11.2, "PBEsol": -10.1, "RPBE": -10.1, "spread": 1.1}, "400 °C": {"r²SCAN": -0.2, "PBEsol": 0.4, "RPBE": 0.4, "spread": 0.6}}, "in_r²SCAN": {"start's_distance_from_the_void_Å": 2.6, "at_the_start": {"neighbours": {"Si": {"count": 2, "shortest_Å": 2.69, "mean_Å": 2.73}, "Ta": {"count": 13, "shortest_Å": 2.84, "mean_Å": 3.29}}, "charge_e": 1.34, "volume_Å³": 14.2, "moment_μB": 0.0, "atoms_near": "Si 2.33 -0.16 -1.34; Si 0.35 2.20 1.65; Ta -2.30 -1.49 0.76; Ta -0.65 2.25 -1.66; Ta -0.26 -2.83 -1.16; Ta -1.54 0.57 2.62; Ta -2.19 -1.05 -1.96; Ta 2.70 1.38 0.76; Ta 2.13 -2.24 0.58; Ta -3.14 1.10 -0.19; Ta 1.30 0.21 3.11; Ta -0.09 -2.35 2.57"}, "host_atoms_displaced_over_1_Å_at_the_start": {"Ta": 2}, "rise_in_the_cell's_pressure_on_insertion_GPa": 3.49, "estimated_change_at_a_relaxed_volume_eV": {"solution_energy": -0.31, "barrier": 0.0}, "at_the_top": {"neighbours": {"Si": {"count": 4, "shortest_Å": 2.84, "mean_Å": 3.02}, "Ta": {"count": 12, "shortest_Å": 2.57, "mean_Å": 3.28}}, "charge_e": 1.12, "volume_Å³": 14.2, "moment_μB": 0.0, "atoms_near": "Ta 0.56 -1.91 -1.63; Ta -0.60 1.23 2.27; Ta 1.35 2.35 -0.58; Si 0.40 0.50 -2.76; Si 2.84 -0.15 0.52; Ta -1.79 -1.69 1.60; Si -1.11 2.75 0.11; Ta 1.57 -1.13 2.63; Ta -3.15 -0.56 -0.68; Si 0.52 -3.15 1.14; Ta -1.82 1.92 -2.31; Ta 2.87 -0.11 -2.06; Si -1.36 -3.17 -0.76; Ta 2.17 1.84 2.12; Ta -3.04 1.43 1.15"}, "moving_most_across_the_top": "Si, 5.3 Å from the guest", "at_the_end": {"neighbours": {"Si": {"count": 3, "shortest_Å": 2.69, "mean_Å": 3.02}, "Ta": {"count": 10, "shortest_Å": 2.53, "mean_Å": 3.0}}, "charge_e": 1.01, "volume_Å³": 13.8, "moment_μB": 0.0}, "jump_Å": 3.39, "neighbours_left_behind": 9, "other_atoms_that_moved_over_1_Å": ["Ta 2.3", "Si 2.2", "Ta 1.8", "Si 1.8", "Ta 1.2", "Ta 1.0"], "band": [[0.0, 0.0], [0.6, 0.12], [1.0, 0.27], [1.2, 0.64], [1.5, 0.33], [1.9, 0.86], [2.3, 1.64], [2.6, 1.09], [3.0, 0.71], [3.2, 0.25], [3.4, -0.13]], "other_bands'_tops_eV": ["3.30 (unfinished)"], "proposed_paths_that_gave_no_band": 1, "moved_with_spin": false, "rise_in_the_cell's_pressure_from_start_to_top_GPa": 0.0}}, {"cell": 3, "solution_energy_eV": {"r²SCAN": 2.81, "PBEsol": 2.53, "RPBE": 2.57}, "barrier_eV": {"r²SCAN": 1.27, "PBEsol": 1.31, "RPBE": 1.24}, "top_over_the_element_eV": {"r²SCAN": 4.08, "PBEsol": 3.84, "RPBE": 3.81}, "end_over_start_eV": {"r²SCAN": -1.15, "PBEsol": -1.24, "RPBE": -1.02}, "log10_of_the_hop's_rate_per_s": {"100 °C": {"r²SCAN": -4.2, "PBEsol": -4.7, "RPBE": -3.9, "spread": 0.8}, "400 °C": {"r²SCAN": 3.7, "PBEsol": 3.4, "RPBE": 3.8, "spread": 0.4}}, "in_r²SCAN": {"start's_distance_from_the_void_Å": 1.3, "at_the_start": {"neighbours": {"Si": {"count": 1, "shortest_Å": 2.84, "mean_Å": 2.84}, "Ta": {"count": 13, "shortest_Å": 2.95, "mean_Å": 3.24}}, "charge_e": 1.38, "volume_Å³": 14.7, "moment_μB": 0.0, "atoms_near": "Si 2.03 -0.85 -1.79; Ta -2.63 -0.73 -1.14; Ta 1.57 1.73 1.84; Ta -0.34 -1.07 -2.79; Ta -1.07 2.70 1.01; Ta 0.24 -1.62 2.62; Ta -1.48 1.67 -2.20; Ta -2.22 -0.11 2.25; Ta 2.82 1.29 -0.72; Ta 2.88 -1.25 0.67; Ta -1.56 -2.94 0.43; Ta 0.69 3.18 -1.10"}, "host_atoms_displaced_over_1_Å_at_the_start": {"Si": 4, "Ta": 2}, "rise_in_the_cell's_pressure_on_insertion_GPa": 3.68, "estimated_change_at_a_relaxed_volume_eV": {"solution_energy": -0.35, "barrier": -0.08}, "at_the_top": {"neighbours": {"Si": {"count": 2, "shortest_Å": 3.14, "mean_Å": 3.2}, "Ta": {"count": 12, "shortest_Å": 2.73, "mean_Å": 3.3}}, "charge_e": 1.26, "volume_Å³": 15.7, "moment_μB": 0.0, "atoms_near": "Ta -0.82 0.11 -2.60; Ta 2.44 -0.10 1.57; Ta -0.12 -0.60 2.97; Ta -2.15 -2.00 0.93; Ta 0.83 2.50 1.63; Ta -3.03 0.40 -0.65; Si 0.28 -2.83 1.35; Ta 2.16 2.23 -0.73; Si 1.93 0.49 -2.58; Ta 1.90 -2.16 -1.85; Ta -0.64 -3.20 -1.14"}, "moving_most_across_the_top": "Ta, 5.9 Å from the guest", "at_the_end": {"neighbours": {"Si": {"count": 3, "shortest_Å": 2.79, "mean_Å": 2.95}, "Ta": {"count": 13, "shortest_Å": 2.8, "mean_Å": 3.39}}, "charge_e": 1.33, "volume_Å³": 15.0, "moment_μB": 0.0}, "jump_Å": 2.8, "neighbours_left_behind": 6, "other_atoms_that_moved_over_1_Å": ["Ta 1.8", "Si 1.7", "Si 1.4", "Ta 1.3", "Ta 1.2", "Si 1.2", "Ta 1.2", "Ta 1.0"], "band": [[0.0, 0.0], [0.2, 0.55], [0.4, 1.07], [1.0, 1.14], [1.2, 1.15], [1.4, 0.94], [1.6, 0.78], [2.2, 0.21], [2.6, -0.57], [2.8, -1.11], [2.8, -1.31]], "moved_with_spin": false, "rise_in_the_cell's_pressure_from_start_to_top_GPa": 0.42}}], "run_times": ["a search for paths on the learned potential PET-MAD-S 1.6 (101 atoms): 6,637 s on 16 vCPUs (Intel Xeon).", "r²SCAN relaxations and elastic bands in our DFT code, for a guest in a void, 8 runs (101 atoms): 36 to 128 s each on one H100.", "searches for saddles and their ends with a learned potential, and not DFT, 6 runs (101 atoms): 3 to 121 s each on one shared H100.", "searches for lower electronic states, and single points in r²SCAN, PBEsol and RPBE, in our DFT code, 7 runs (100 to 101 atoms): 52 to 149 s each on one H100.", "r²SCAN relaxation of an element's crystal in our DFT code (2 atoms): 22 s on 8 vCPUs (AMD EPYC).", "PBEsol relaxation of an element's crystal in our DFT code (2 atoms): 14 s on 8 vCPUs (AMD EPYC).", "RPBE relaxation of an element's crystal in our DFT code (2 atoms): 13 s on 8 vCPUs (AMD EPYC).", "searches for lower electronic states, and single points in r²SCAN, PBEsol and RPBE, in our DFT code, 2 runs (100 atoms): 44 to 47 s each on one H200."]}